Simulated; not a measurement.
{"formula": "Tl2Zn(SeO4)2·6H2O", "space_group": "P2_1/c", "property": "spin–orbit splittings at the band edges", "method": {"name": "r²SCAN with spin–orbit coupling", "program": "dft", "known_error": "In our tests on 11 semiconductors with no atom heavier than tellurium, r²SCAN's split-off energies were typically 5% under the measured ones (in Carrier and Wei, arXiv:cond-mat/0403409), while its gaps are usually too narrow, and its spin splittings have had only one test against measurement (Sakano et al., arXiv:1205.3005)."}, "notes": ["The bands, and so the gap, were made self-consistent with spin–orbit coupling, with no atom moved.", "The crystal has an inversion, which with time reversal keeps every level twofold, so no band's spins are split.", "Coordinates of k are in the reciprocal axes of the conventional cell.", "The remaining notes are on the crystal's structure and ground state.", "The gap in r²SCAN is typically 20 to 30% too narrow, by our tests.", "With spin–orbit coupling a gap in r²SCAN is usually too narrow, so it needn't be nearer the real one than the gap without."], "caution": "The crystal's structure or ground state is in some doubt; see the notes after the results.", "values": {"r²SCAN_gap_without_the_coupling_eV": 4.5, "r²SCAN_gap_with_the_coupling_eV": 4.36, "valence_top_at": "zone-boundary point k = (0.5, 0, 0)", "conduction_bottom_at": "zone-boundary point k = (0.5, 0, 0)", "valence_spin_splitting_meV": 0, "valence_spin_splitting_coefficient_α_eV_Å": 0, "conduction_spin_splitting_meV": 0, "conduction_spin_splitting_coefficient_α_eV_Å": 0}, "structure": {"cell": {"a": 6.32, "b": 12.525, "c": 9.294, "beta": 105.17}, "sites": [["Tl", "4e", 0.3483, 0.1557, 0.6384], ["Zn", "2a", 0, 0, 0], ["H", "4e", 0.0051, 0.1859, 0.8573], ["H", "4e", 0.0669, 0.5966, 0.7649], ["H", "4e", 0.0984, 0.1235, 0.2467], ["H", "4e", 0.3183, 0.0866, 0.2105], ["H", "4e", 0.3256, 0.6399, 0.5254], ["H", "4e", 0.3357, 0.5555, 0.4032], ["Se", "4e", 0.2654, 0.6338, 0.09], ["O", "4e", 0.031, 0.6771, 0.1166], ["O", "4e", 0.0327, 0.1115, 0.834], ["O", "4e", 0.1664, 0.1089, 0.1654], ["O", "4e", 0.2239, 0.5628, 0.9367], ["O", "4e", 0.2951, 0.5646, 0.4974], ["O", "4e", 0.3947, 0.5576, 0.231], ["O", "4e", 0.4247, 0.7368, 0.0813]], "relaxed_in": "r²SCAN", "starting_structure": "a calculated one from the Materials Project"}, "ground_state": {"method": "r²SCAN", "program": "dft", "energy_above_hull_meV_per_atom": 0, "magnetic_order": "none"}, "notes_on_the_results": {"notes": ["Without the coupling, neither edge is a threefold level that lies clear of the other bands, so no split-off energy is given.", "The remaining notes are on the crystal's structure and ground state.", "The ground state's band edges weren't searched for again with spin–orbit coupling, so its gap with that may be too wide."]}, "run_times": {"this_property": ["r²SCAN+SOC single point with band energies (62 atoms, 12 k-points, with a search for the band edges over many further k-points): 39 s on 16 vCPUs (AMD EPYC)."]}}